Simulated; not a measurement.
{"formula": "ZnTiF6", "space_group": "R-3", "property": "point defect", "of": {"defect": "Al on Ti's site"}, "method": {"name": "HSE06 supercell at one k-point, with the atoms held where r²SCAN left them after a search in PBEsol, and corrected for its size", "program": "VASP 6.6.1, with our DFT code for the band gap and the permittivities, and pydefect 0.10.1 for the correction", "known_error": "Only two deep acceptors' levels were checked, which were 0.06 and 0.13 eV deeper than measured; it binds localised holes less deeply than our study in r²SCAN, by up to 2 eV in the widest gaps."}, "notes": ["Charges from +1 to −1 were calculated, in a supercell of 64 atoms whose images lie 10.3 Å apart. There, at one mean-value k-point, away from Γ, VASP relaxed ten defect structures with PBEsol, and then, with r²SCAN, the best at each charge that the defect held. A relaxation stops, often at its first step in the second functional, once it is predicted to gain under 4 meV more in the first or 8 meV in the second, and that gain is counted. One that runs out of steps may have up to 50 meV left. The size correction (after Kumagai and Oba) uses a static permittivity of 8.3 to 9.2 by axis.", "Only the nearest neighbours are listed, so longer bonds may be left out.", "The remaining notes are on the crystal's structure and ground state.", "The gap of a halide in r²SCAN is typically 25 to 35% too narrow, by our tests."], "caution": "Some of these results are doubtful; see the notes after them.", "structure": {"cell": {"a": 5.147, "c": 13.513}, "sites": [["Zn", "3a", 0, 0, 0], ["Ti", "3b", 0, 0, 0.5], ["F", "18f", 0.0135, 0.4004, 0.2468]], "relaxed_in": "r²SCAN", "starting_structure": "a calculated one from the Materials Project"}, "values": {"host_band_gap_eV": 6.54, "stable_charges": [0, -1], "further_charges_may_be_stable": true, "transition_levels": [{"charges": "0/-1", "above_valence_band_eV": 1.2, "below_conduction_band_eV": 5.34}]}, "ground_state": {"method": "r²SCAN", "program": "our DFT code", "energy_above_hull_meV_per_atom": 0, "magnetic_order": "none"}, "notes_on_the_results": {"notes": ["VASP then ran HSE06 on two of the defect's structures and on the perfect cell, with the atoms held. Those are the states that were stable in r²SCAN or might become so, and the hybrid hasn't tested any other charge. The valence-band top is the perfect cell's highest level, moved by r²SCAN's step from its k-point to the true top, and the gap of 6.5 eV is HSE06's by our DFT code.", "As the Fermi level rises through the gap, the defect's charge goes from 0 to −1. (0/−1) lies 1.20 eV above the valence-band top and 5.34 eV below the conduction-band bottom. No positive state was found to be stable in the gap (but no starting structure put a second hole into the first one's distortion).", "Counting from the valence-band top, the study from r²SCAN's energies, in the same gap, has (0/−1) at 2.31 eV. That study's energy at a charge of 0 isn't plain r²SCAN's, whose self-interaction tends to spread a carrier. The trapped hole's energy is taken from its orbital, as calculated in the same structure without that carrier.", "At a charge of −1, it has 6 F at 1.82 Å, where Ti had 6 F at 1.87 Å. At a charge of 0, with one unpaired electron and 96% of the atoms' spin on two F, it has 6 F at 1.75 to 1.88 Å, where Ti had 6 F at 1.87 Å.", "With self-interaction taken out, the study in r²SCAN traps a hole 2.31 eV from the valence-band top, at a charge of 0. Methods can differ by half an eV or more on such a carrier, even on one structure.", "HSE06 often makes so wide a gap too narrow, by a few tenths of an eV or, in the widest, by over 2 eV, so levels may lie further from one edge or both than is given, and one just inside the true gap may be missed.", "The remaining notes are on the crystal's structure and ground state.", "An estimate puts this formula's other structure higher. It rests on a stored DFT result in ABINIT's r²SCAN, shifted by a fit to the scale of our DFT code's r²SCAN. Only the shift depends on a structure that a learned potential relaxed."]}, "run_times": {"this_property": ["Our DFT code, r²SCAN single point (8 atoms, 98 k-points): 4 s on 4 vCPUs (AMD EPYC).", "Our DFT code, HSE06 single point (8 atoms, 4×4×4 k-mesh): 8 s on 16 vCPUs (AMD EPYC).", "Our DFT code, r²SCAN single point with band energies (8 atoms, 6×6×6 k-mesh, bands at 4 k-points): 6 s on 4 vCPUs (Intel Xeon).", "Our DFT code, r²SCAN DFPT Γ-point phonons, permittivity and Born charges with their ground state (8 atoms, 98 k-points, further k-points of its own for the field's response): 15 s on 16 vCPUs (AMD EPYC).", "pydefect, finite-size charge corrections, 17 runs: 2 to 3 s each on 4 vCPUs, summing to 41 s.", "Its runs, timed or not, include those on the perfect crystal, and the semilocal search for the defect's structures."]}}